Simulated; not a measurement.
{"formula": "Ag2Au2Zn3", "space_group": "C2/m", "property": "relaxed structure and formation energy", "method": {"name": "r²SCAN", "program": "dft", "known_error": "On alloys and other crystals with few anions or none in our tests, it missed measured formation enthalpies by 0.05 eV per atom and volumes by 1.5% on average. Its competing phases and elements may have used any of our builds. Put on one zero, their energies agreed within 0.13 meV per atom in nine of ten, but about one magnetic run in fifty ended in another state."}, "notes": ["A learned potential took the relaxation's first steps, and DFT finished it. No distortion of lower symmetry was looked for, except any that an order of spins or orbitals brings, so the crystal may be unstable against one.", "The values with spin–orbit coupling rest on a further run, with no atom moved. All the others leave it out.", "The hull is built from a list of measured and predicted phases of these elements, in the same method. Most of those were relaxed by a learned potential and then loosely by DFT, which in a few left the potential's cell as it was.", "In our tests the cohesive energies of 22 transition metals missed by 0.4 eV per atom on average, and a compound carries its elements' errors in proportion.", "The states at the Fermi level are averaged over about 0.1 eV.", "A label such as Zn1 counts that element's sites, in the structure's order.", "The formation energy is relative to fcc Ag, fcc Au and hcp Zn.", "Our list of phases has no other structure of this formula, so none was compared."], "structure": {"cell": {"a": 9.106, "b": 3.945, "c": 6.282, "beta": 97.69}, "sites": [["Ag", "4i", 0.1405, 0, 0.4244], ["Au", "4i", 0.4225, 0, 0.249], ["Zn", "2a", 0, 0, 0], ["Zn", "4i", 0.2819, 0, 0.8455]], "relaxed_in": "r²SCAN", "before_relaxation": {"source": "a calculated one from the Alexandria database", "space_group": "C2/m", "cell": {"a": 9.238, "b": 3.971, "c": 6.388, "beta": 97.8}, "sites": [["Ag", "4i", 0.1403, 0, 0.4252], ["Au", "4i", 0.4221, 0, 0.251], ["Zn", "2a", 0, 0, 0], ["Zn", "4i", 0.283, 0, 0.8473]]}}, "values": {"formation_energy_eV_per_atom": -0.138, "energy_above_hull_meV_per_atom": 25, "cohesive_energy_eV_per_atom": 2.57, "band_gap_eV": 0.0, "states_at_fermi_level_per_eV_per_atom": 0.26, "unenhanced_sommerfeld_coefficient_mJ_per_K2_per_mol_of_atoms": 0.61, "density_g_per_cm3": 11.97, "volume_Å3_per_atom": 15.97, "magnetic_order": "none", "formation_energy_with_spin_orbit_eV_per_atom": -0.145, "band_gap_with_spin_orbit_eV": 0.0, "states_at_fermi_level_with_spin_orbit_per_eV_per_atom": 0.26, "dimensions_of_bonding": 3, "is_polar": false, "nearest_neighbours_Å": {"Au–Zn": 2.67, "Ag–Zn": 2.75}, "neighbours": {"Ag": "4 Zn (2 at 2.75, 1 at 2.78 and 1 at 2.80 Å), 3 Ag (1 at 2.85 and 2 at 2.87 Å) and 5 Au (2 at 2.91, 1 at 2.93 and 2 at 2.96 Å) [cuboctahedron]", "Au": "6 Zn at 2.67 to 2.83 Å, 5 Ag (2 at 2.91, 1 at 2.93 and 2 at 2.96 Å) and 1 Au at 3.28 Å", "Zn1": "4 Au at 2.67 Å, 2 Ag at 2.80 Å and 6 Zn (2 at 2.86 and 4 at 2.87 Å) [cuboctahedron]", "Zn2": "4 Au (1 at 2.68, 2 at 2.72 and 1 at 2.83 Å), 3 Ag (2 at 2.75 and 1 at 2.78 Å) and 5 Zn (1 at 2.86, 2 at 2.87 and 2 at 2.88 Å) [cuboctahedron]"}, "lowest_mixture_of_other_formulas": [{"formula": "AgAuZn2", "space_group": "Fm-3m", "share_of_atoms": 0.571, "formation_energy_eV_per_atom": -0.158, "structure_is_from": "the Materials Project"}, {"formula": "AgAuZn", "space_group": "P6_3/mmc", "share_of_atoms": 0.429, "formation_energy_eV_per_atom": -0.169, "structure_is_by_analogy": true}], "energy_above_that_mixture_meV_per_atom": 25}, "notes_on_the_results": {"notes": ["The relaxed crystal is itself among the listed phases, one from Alexandria.", "No lower state came from starting with parallel spins."]}, "run_times": {"relaxation_and_ground_state": ["The learned potential PET-MAD, first guess at the structure, which DFT may not use (7 atoms): 10 s on 4 vCPUs (Intel Xeon).", "r²SCAN single point, 5 runs (7 atoms): from 10 s (300 k-points, light settings) to 23 s (784 k-points) on 4 vCPUs (AMD EPYC), summing to 75 s.", "r²SCAN relaxation, 2 runs (7 atoms): 11 s (360 k-points, 5 steps) and 18 s (784 k-points, 6 steps) on 16 vCPUs (AMD EPYC).", "r²SCAN single point with band energies (7 atoms, 400 k-points, bands at 546 k-points): 11 s on 16 vCPUs (AMD EPYC).", "r²SCAN single point with density of states (7 atoms, 192 k-points, 1,536-point k-mesh for the density of states): 12 s on 16 vCPUs (AMD EPYC).", "r²SCAN+SOC single point with density of states (7 atoms, 192 k-points, 1,536-point k-mesh for the density of states): 30 s on 16 vCPUs (AMD EPYC).", "Together these used 28 vCPU-minutes."]}}